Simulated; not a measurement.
{"material": "amorphous Zr₀.₈Y₀.₂O₁.₆₃N₀.₁₈ on GaN", "family": "amorphous insulators on GaN and silicon carbide", "design": {"channel": "GaN", "host": "Zr", "guest": "Y", "share": 0.2, "nitrogen": 0.1}, "what": "one periodic stack of amorphous Zr₀.₈Y₀.₂O₁.₆₃N₀.₁₈ and GaN(0001), with two interfaces", "formula": "Ga120Y8Zr32H18N128O73", "method": "Quenched from the melt with the learned potential PET-MAD, and partly relaxed in r²SCAN with the channel's inner planes held. The barriers use this stack's line-up, HSE06 edges for the channel, and dielectric-dependent PBE0 edges for the vibrating glass. The channel is two mirrored halves, whose backs are capped with hydrogen and face each other across a gap.", "check_against_measurements": {"summary": "Barriers for holes were compared with 18 photoemission values from three groups, mostly of simple oxides on GaN. A change of insulator within one group's values was 0.63 eV off, against 1.03 eV for predicting no change, but among the metal oxides alone it was hardly better than predicting no change. Barriers for electrons failed the same check (1.6 eV off, no better than no change), and oxynitrides, the interface's own dipole and the other properties are unchecked.", "properties": {"barrier for holes": {"bar": "missed, with an error in a change of 0.63 eV, where 0.5 was allowed and predicting no change gives 1.03", "least_change_taken_as_resolved": "0.65 eV"}}, "failed": {"barrier for electrons": "an error in a change of 1.63 eV, against a bar of 0.50 and 1.60 for predicting no change"}}, "known_limit": "Against 12 measured cases on GaN and SiC, ten of this method's conduction edges were within about 0.8 eV, as often high as low. MgO's was about 3 eV too low, and that of an oxide of Al and Ti 1.5 eV too high. So a change in the barrier for electrons between insulators was no better than predicting none.", "caveats": ["By our own rule, a cell is partly crystallised if its cations' strongest Bragg peak is over half a perfect crystal's. Glassy ones have 0.15 to 0.4 of it, and some lie between.", "The hybrid's gaps of these glasses can miss those of real films by about 2 eV either way. Silica's is 9.9 eV against a measured 8.9 (Afanas'ev and Stesmans, 2000), and MgO's barriers on GaN are 2.3 eV for holes and 0.1 for electrons, against a measured 1.2 and 2.8 (Supardan and colleagues, 2019)."], "against_photoemission": "This very pair wasn't compared. In the check's ZrO₂ on GaN, the insulator's conduction edge over the channel's valence edge is 0.32 eV below one group's measured value, and the barrier for holes is 0.75 eV above one group's measured value. Nitrogen moves the valence edge, and this design may miss by another amount.", "quench_ps": 13.8, "partly_crystallised": false, "strongest_bragg_peak_of_the_cations": 0.37, "barriers_ev": {"electrons": 1.008, "holes": 0.605}, "r2scan_gap_at_one_k_point_ev": 1.852, "largest_force_left_ev_angstrom": 0.043, "structure_from_learned_potential": {"lattice_angstrom": [[9.567, 5.524, 0.0], [-9.567, 5.524, 0.0], [0.0, 0.0, 46.138]], "sites_fractional": [["Ga", 0.9992, 0.4965, 0.6099], ["Ga", 0.1647, 0.8256, 0.6072], ["Ga", 0.0087, 0.0058, 0.6079], ["Ga", 0.1662, 0.3343, 0.6059], ["Ga", 0.3375, 0.6668, 0.6074], ["Ga", 0.3321, 0.1621, 0.6081], ["Ga", 0.4971, 0.4901, 0.6055], ["Ga", 0.6667, 0.8314, 0.6064], ["Ga", 0.4989, 0.0004, 0.6068], ["Ga", 0.6703, 0.3336, 0.606], ["Ga", 0.8351, 0.6718, 0.6095], ["Ga", 0.8318, 0.1598, 0.6086], ["N", 0.1664, 0.6572, 0.5942], ["N", 0.3307, 0.9955, 0.5935], ["N", 0.1706, 0.1705, 0.593], ["N", 0.3351, 0.4997, 0.5936], ["N", 0.5005, 0.8331, 0.5935], ["N", 0.5011, 0.3267, 0.593], ["N", 0.6641, 0.6621, 0.594], ["N", 0.8363, 0.998, 0.5945], ["N", 0.6693, 0.1656, 0.5939], ["N", 0.838, 0.5051, 0.5956], ["N", 0.0002, 0.8352, 0.5944], ["N", 0.9954, 0.3292, 0.5946], ["Ga", 0.1664, 0.6649, 0.5519], ["Ga", 0.3328, 0.9995, 0.5517], ["Ga", 0.1673, 0.1669, 0.5513], ["Ga", 0.3336, 0.5004, 0.5513], ["Ga", 0.4997, 0.8331, 0.5514], ["Ga", 0.4997, 0.3318, 0.5511], ["Ga", 0.6669, 0.6662, 0.5517], ["Ga", 0.8343, 0.0003, 0.5519], ["Ga", 0.6672, 0.1662, 0.5516], ["Ga", 0.8349, 0.5016, 0.5523], ["Ga", 0.9998, 0.8337, 0.5521], ["Ga", 0.9989, 0.333, 0.552], ["N", 0.0, 0.5, 0.538], ["N", 0.1667, 0.8333, 0.538], ["N", 0.0, 0.0, 0.538], ["N", 0.1667, 0.3333, 0.538], ["N", 0.3333, 0.6667, 0.538], ["N", 0.3333, 0.1667, 0.538], ["N", 0.5, 0.5, 0.538], ["N", 0.6667, 0.8333, 0.538], ["N", 0.5, 0.0, 0.538], ["N", 0.6667, 0.3333, 0.538], ["N", 0.8333, 0.6667, 0.538], ["N", 0.8333, 0.1667, 0.538], ["Ga", 0.0, 0.5, 0.4955], ["Ga", 0.1667, 0.8333, 0.4955], ["Ga", 0.0, 0.0, 0.4955], ["Ga", 0.1667, 0.3333, 0.4955], ["Ga", 0.3333, 0.6667, 0.4955], ["Ga", 0.3333, 0.1667, 0.4955], ["Ga", 0.5, 0.5, 0.4955], ["Ga", 0.6667, 0.8333, 0.4955], ["Ga", 0.5, 0.0, 0.4955], ["Ga", 0.6667, 0.3333, 0.4955], ["Ga", 0.8333, 0.6667, 0.4955], ["Ga", 0.8333, 0.1667, 0.4955], ["N", 0.1667, 0.6667, 0.4817], ["N", 0.3333, 1.0, 0.4817], ["N", 0.1667, 0.1667, 0.4817], ["N", 0.3333, 0.5, 0.4817], ["N", 0.5, 0.8333, 0.4817], ["N", 0.5, 0.3333, 0.4817], ["N", 0.6667, 0.6667, 0.4817], ["N", 0.8333, 1.0, 0.4817], ["N", 0.6667, 0.1667, 0.4817], ["N", 0.8333, 0.5, 0.4817], ["N", 0.0, 0.8333, 0.4817], ["N", 1.0, 0.3333, 0.4817], ["Ga", 0.1667, 0.6667, 0.4393], ["Ga", 0.3333, 1.0, 0.4393], ["Ga", 0.1667, 0.1667, 0.4393], ["Ga", 0.3333, 0.5, 0.4393], ["Ga", 0.5, 0.8333, 0.4393], ["Ga", 0.5, 0.3333, 0.4393], ["Ga", 0.6667, 0.6667, 0.4393], ["Ga", 0.8333, 1.0, 0.4393], ["Ga", 0.6667, 0.1667, 0.4393], ["Ga", 0.8333, 0.5, 0.4393], ["Ga", 0.0, 0.8333, 0.4393], ["Ga", 1.0, 0.3333, 0.4393], ["N", 0.0, 0.5, 0.4254], ["N", 0.1667, 0.8333, 0.4254], ["N", 0.0, 0.0, 0.4254], ["N", 0.1667, 0.3333, 0.4254], ["N", 0.3333, 0.6667, 0.4254], ["N", 0.3333, 0.1667, 0.4254], ["N", 0.5, 0.5, 0.4254], ["N", 0.6667, 0.8333, 0.4254], ["N", 0.5, 0.0, 0.4254], ["N", 0.6667, 0.3333, 0.4254], ["N", 0.8333, 0.6667, 0.4254], ["N", 0.8333, 0.1667, 0.4254], ["Ga", 0.0, 0.5, 0.383], ["Ga", 0.1667, 0.8333, 0.383], ["Ga", 0.0, 0.0, 0.383], ["Ga", 0.1667, 0.3333, 0.383], ["Ga", 0.3333, 0.6667, 0.383], ["Ga", 0.3333, 0.1667, 0.383], ["Ga", 0.5, 0.5, 0.383], ["Ga", 0.6667, 0.8333, 0.383], ["Ga", 0.5, 0.0, 0.383], ["Ga", 0.6667, 0.3333, 0.383], ["Ga", 0.8333, 0.6667, 0.383], ["Ga", 0.8333, 0.1667, 0.383], ["N", 0.1667, 0.6667, 0.3691], ["N", 0.3333, 1.0, 0.3691], ["N", 0.1667, 0.1667, 0.3691], ["N", 0.3333, 0.5, 0.3691], ["N", 0.5, 0.8333, 0.3691], ["N", 0.5, 0.3333, 0.3691], ["N", 0.6667, 0.6667, 0.3691], ["N", 0.8333, 1.0, 0.3691], ["N", 0.6667, 0.1667, 0.3691], ["N", 0.8333, 0.5, 0.3691], ["N", 0.0, 0.8333, 0.3691], ["N", 1.0, 0.3333, 0.3691], ["H", 0.3333, 1.0, 0.347], ["H", 0.1667, 0.1667, 0.347], ["H", 0.3333, 0.5, 0.347], ["H", 0.5, 0.8333, 0.347], ["H", 0.6667, 0.6667, 0.347], ["H", 0.6667, 0.1667, 0.347], ["H", 0.8333, 0.5, 0.347], ["H", 0.0, 0.8333, 0.347], ["H", 1.0, 0.3333, 0.347], ["Ga", 0.011, 0.5084, 0.9973], ["Ga", 0.1744, 0.8406, 0.9997], ["Ga", 0.0099, 0.0069, 0.0002], ["Ga", 0.179, 0.3396, 0.9978], ["Ga", 0.337, 0.6702, 0.0019], ["Ga", 0.3416, 0.1731, 0.0021], ["Ga", 0.5098, 0.5056, 0.998], ["Ga", 0.6706, 0.8363, 0.0033], ["Ga", 0.5042, 0.0034, 0.001], ["Ga", 0.6751, 0.3437, 0.9972], ["Ga", 0.8458, 0.6782, 0.9975], ["Ga", 0.8397, 0.1706, 0.0071], ["N", 0.1713, 0.6714, 0.0144], ["N", 0.3406, 0.0055, 0.0151], ["N", 0.1735, 0.1741, 0.014], ["N", 0.3424, 0.5045, 0.0137], ["N", 0.5042, 0.8377, 0.0151], ["N", 0.51, 0.3404, 0.0139], ["N", 0.675, 0.6705, 0.0136], ["N", 0.8391, 0.0041, 0.0153], ["N", 0.6727, 0.1739, 0.0128], ["N", 0.8439, 0.5077, 0.0122], ["N", 0.0077, 0.8407, 0.0144], ["N", 0.0089, 0.3391, 0.012], ["Ga", 0.1668, 0.6675, 0.0562], ["Ga", 0.3333, 1.0, 0.0567], ["Ga", 0.1674, 0.1678, 0.0561], ["Ga", 0.3354, 0.5003, 0.0559], ["Ga", 0.4999, 0.8336, 0.057], ["Ga", 0.502, 0.3351, 0.0559], ["Ga", 0.6676, 0.6655, 0.0559], ["Ga", 0.8344, 0.9992, 0.0576], ["Ga", 0.6656, 0.1682, 0.0565], ["Ga", 0.835, 0.5015, 0.0549], ["Ga", 0.0005, 0.8335, 0.056], ["Ga", 0.0038, 0.337, 0.0562], ["N", 0.0, 0.5, 0.0702], ["N", 0.1667, 0.8333, 0.0702], ["N", 0.0, 0.0, 0.0702], ["N", 0.1667, 0.3333, 0.0702], ["N", 0.3333, 0.6667, 0.0702], ["N", 0.3333, 0.1667, 0.0702], ["N", 0.5, 0.5, 0.0702], ["N", 0.6667, 0.8333, 0.0702], ["N", 0.5, 0.0, 0.0702], ["N", 0.6667, 0.3333, 0.0702], ["N", 0.8333, 0.6667, 0.0702], ["N", 0.8333, 0.1667, 0.0702], ["Ga", 0.0, 0.5, 0.1126], ["Ga", 0.1667, 0.8333, 0.1126], ["Ga", 0.0, 0.0, 0.1126], ["Ga", 0.1667, 0.3333, 0.1126], ["Ga", 0.3333, 0.6667, 0.1126], ["Ga", 0.3333, 0.1667, 0.1126], ["Ga", 0.5, 0.5, 0.1126], ["Ga", 0.6667, 0.8333, 0.1126], ["Ga", 0.5, 0.0, 0.1126], ["Ga", 0.6667, 0.3333, 0.1126], ["Ga", 0.8333, 0.6667, 0.1126], ["Ga", 0.8333, 0.1667, 0.1126], ["N", 0.1667, 0.6667, 0.1265], ["N", 0.3333, 1.0, 0.1265], ["N", 0.1667, 0.1667, 0.1265], ["N", 0.3333, 0.5, 0.1265], ["N", 0.5, 0.8333, 0.1265], ["N", 0.5, 0.3333, 0.1265], ["N", 0.6667, 0.6667, 0.1265], ["N", 0.8333, 1.0, 0.1265], ["N", 0.6667, 0.1667, 0.1265], ["N", 0.8333, 0.5, 0.1265], ["N", 0.0, 0.8333, 0.1265], ["N", 1.0, 0.3333, 0.1265], ["Ga", 0.1667, 0.6667, 0.1689], ["Ga", 0.3333, 1.0, 0.1689], ["Ga", 0.1667, 0.1667, 0.1689], ["Ga", 0.3333, 0.5, 0.1689], ["Ga", 0.5, 0.8333, 0.1689], ["Ga", 0.5, 0.3333, 0.1689], ["Ga", 0.6667, 0.6667, 0.1689], ["Ga", 0.8333, 1.0, 0.1689], ["Ga", 0.6667, 0.1667, 0.1689], ["Ga", 0.8333, 0.5, 0.1689], ["Ga", 0.0, 0.8333, 0.1689], ["Ga", 1.0, 0.3333, 0.1689], ["N", 0.0, 0.5, 0.1827], ["N", 0.1667, 0.8333, 0.1827], ["N", 0.0, 0.0, 0.1827], ["N", 0.1667, 0.3333, 0.1827], ["N", 0.3333, 0.6667, 0.1827], ["N", 0.3333, 0.1667, 0.1827], ["N", 0.5, 0.5, 0.1827], ["N", 0.6667, 0.8333, 0.1827], ["N", 0.5, 0.0, 0.1827], ["N", 0.6667, 0.3333, 0.1827], ["N", 0.8333, 0.6667, 0.1827], ["N", 0.8333, 0.1667, 0.1827], ["Ga", 0.0, 0.5, 0.2252], ["Ga", 0.1667, 0.8333, 0.2252], ["Ga", 0.0, 0.0, 0.2252], ["Ga", 0.1667, 0.3333, 0.2252], ["Ga", 0.3333, 0.6667, 0.2252], ["Ga", 0.3333, 0.1667, 0.2252], ["Ga", 0.5, 0.5, 0.2252], ["Ga", 0.6667, 0.8333, 0.2252], ["Ga", 0.5, 0.0, 0.2252], ["Ga", 0.6667, 0.3333, 0.2252], ["Ga", 0.8333, 0.6667, 0.2252], ["Ga", 0.8333, 0.1667, 0.2252], ["N", 0.1667, 0.6667, 0.239], ["N", 0.3333, 1.0, 0.239], ["N", 0.1667, 0.1667, 0.239], ["N", 0.3333, 0.5, 0.239], ["N", 0.5, 0.8333, 0.239], ["N", 0.5, 0.3333, 0.239], ["N", 0.6667, 0.6667, 0.239], ["N", 0.8333, 1.0, 0.239], ["N", 0.6667, 0.1667, 0.239], ["N", 0.8333, 0.5, 0.239], ["N", 0.0, 0.8333, 0.239], ["N", 1.0, 0.3333, 0.239], ["H", 0.3333, 1.0, 0.2611], ["H", 0.1667, 0.1667, 0.2611], ["H", 0.3333, 0.5, 0.2611], ["H", 0.5, 0.8333, 0.2611], ["H", 0.6667, 0.6667, 0.2611], ["H", 0.6667, 0.1667, 0.2611], ["H", 0.8333, 0.5, 0.2611], ["H", 0.0, 0.8333, 0.2611], ["H", 1.0, 0.3333, 0.2611], ["O", 0.5571, 0.4531, 0.8993], ["O", 0.1206, 0.7117, 0.8523], ["O", 0.9472, 0.3693, 0.7824], ["Zr", 0.6621, 0.4869, 0.7441], ["Y", 0.5775, 0.6585, 0.8805], ["Zr", 0.7735, 0.0532, 0.8795], ["O", 0.8893, 0.858, 0.7947], ["O", 0.5432, 0.5783, 0.8308], ["Zr", 0.6507, 0.1409, 0.735], ["O", 0.1865, 0.8899, 0.7291], ["N", 0.1117, 0.563, 0.7104], ["O", 0.1915, 0.5505, 0.8181], ["Zr", 0.6267, 0.8227, 0.7401], ["Y", 0.5438, 0.2201, 0.8751], ["N", 0.9088, 0.5895, 0.814], ["O", 0.8677, 0.5472, 0.9065], ["O", 0.6812, 0.3319, 0.6467], ["Zr", 0.1237, 0.3663, 0.798], ["O", 0.6033, 0.8146, 0.7874], ["O", 0.1577, 0.6321, 0.9048], ["O", 0.6589, 0.1106, 0.8089], ["O", 0.3476, 0.4931, 0.7867], ["O", 0.1196, 0.6372, 0.7652], ["N", 0.9497, 0.0386, 0.8978], ["Zr", 0.4175, 0.6761, 0.8137], ["O", 0.0342, 0.0497, 0.6476], ["O", 0.053, 0.5308, 0.9573], ["Y", 0.3627, 0.3296, 0.93], ["Y", 0.8606, 0.9503, 0.6776], ["Zr", 0.9701, 0.1368, 0.7435], ["O", 0.4926, 0.4564, 0.646], ["O", 0.7585, 0.0533, 0.7567], ["O", 0.8361, 0.9054, 0.7286], ["Zr", 0.2177, 0.5222, 0.9312], ["O", 0.366, 0.1545, 0.9058], ["O", 0.8271, 0.6938, 0.8553], ["Zr", 0.7724, 0.6663, 0.8124], ["Zr", 0.5086, 0.8591, 0.6718], ["Zr", 0.8129, 0.2897, 0.6722], ["N", 0.8744, 0.6149, 0.738], ["O", 0.3562, 0.8121, 0.8037], ["O", 0.9893, 0.0225, 0.9617], ["Zr", 0.913, 0.5639, 0.8638], ["Zr", 0.2494, 0.7397, 0.7312], ["Y", 0.2114, 0.9309, 0.6762], ["O", 0.7703, 0.3771, 0.8542], ["O", 0.3946, 0.9897, 0.8553], ["O", 0.4021, 0.6945, 0.7399], ["O", 0.0794, 0.0239, 0.8478], ["O", 0.614, 0.2089, 0.696], ["N", 0.3239, 0.1579, 0.6487], ["O", 0.783, 0.7418, 0.905], ["O", 0.3965, 0.8956, 0.9112], ["Zr", 0.1906, 0.2218, 0.6725], ["Zr", 0.5045, 0.2823, 0.6722], ["O", 0.4973, 0.9939, 0.9608], ["O", 0.2817, 0.4327, 0.6973], ["Zr", 0.8362, 0.8849, 0.9381], ["O", 0.6008, 0.7429, 0.6959], ["O", 0.2109, 0.3619, 0.8996], ["O", 0.0235, 0.1457, 0.7008], ["O", 0.1405, 0.7827, 0.6449], ["Zr", 0.0413, 0.6933, 0.9346], ["Zr", 0.9517, 0.474, 0.7433], ["O", 0.3229, 0.1866, 0.7012], ["Zr", 0.9644, 0.8767, 0.879], ["Zr", 0.4504, 0.379, 0.8056], ["Zr", 0.0941, 0.0341, 0.8041], ["Zr", 0.1855, 0.5249, 0.6728], ["O", 0.6606, 0.8838, 0.9075], ["O", 0.4261, 0.7242, 0.8563], ["O", 0.4183, 0.6372, 0.9134], ["O", 0.205, 0.2881, 0.8283], ["O", 0.6047, 0.4653, 0.6976], ["O", 0.516, 0.263, 0.8281], ["Zr", 0.5032, 0.8288, 0.9371], ["Zr", 0.1017, 0.2138, 0.8698], ["O", 0.3513, 0.1758, 0.9624], ["O", 0.6703, 0.8533, 0.9632], ["O", 0.5037, 0.9966, 0.6465], ["O", 0.9941, 0.8649, 0.6925], ["O", 0.9878, 0.4549, 0.6517], ["Zr", 0.3571, 0.4818, 0.7397], ["O", 0.2096, 0.3693, 0.9584], ["O", 0.973, 0.1356, 0.7933], ["O", 0.7341, 0.9227, 0.8444], ["O", 0.6715, 0.143, 0.8909], ["O", 0.8206, 0.1443, 0.6505], ["O", 0.6196, 0.9685, 0.7089], ["O", 0.4308, 0.353, 0.7504], ["O", 0.082, 0.0406, 0.7544], ["Zr", 0.1214, 0.6974, 0.8074], ["O", 0.1699, 0.357, 0.6464], ["O", 0.4694, 0.0601, 0.756], ["O", 0.722, 0.3347, 0.753], ["O", 0.5286, 0.5005, 0.958], ["O", 0.942, 0.2213, 0.8561], ["Y", 0.3098, 0.1187, 0.7458], ["O", 0.0947, 0.8457, 0.9017], ["Zr", 0.6311, 0.618, 0.669], ["Zr", 0.7043, 0.5236, 0.9341], ["Y", 0.4167, 0.0341, 0.8092], ["O", 0.3045, 0.1656, 0.7927], ["O", 0.3523, 0.6678, 0.6491], ["Zr", 0.755, 0.0033, 0.8044], ["O", 0.1671, 0.8979, 0.7989], ["O", 0.6928, 0.3701, 0.9578], ["O", 0.6594, 0.8288, 0.6465], ["O", 0.3347, 0.83, 0.6921], ["O", 0.8072, 0.6895, 0.6487], ["O", 0.1448, 0.332, 0.7528], ["O", 0.5857, 0.6223, 0.7448], ["Y", 0.7518, 0.3526, 0.8066], ["Zr", 0.3409, 0.0149, 0.9386], ["N", 0.1807, 0.855, 0.9594], ["Zr", 0.3075, 0.7995, 0.874], ["Zr", 0.9767, 0.8298, 0.7341], ["O", 0.3443, 0.6761, 0.9618], ["N", 0.8598, 0.704, 0.9562], ["O", 0.8714, 0.2825, 0.7151], ["N", 0.6467, 0.4821, 0.7893]]}, "structure_after_r2scan": {"lattice_angstrom": [[9.567, 5.524, 0.0], [-9.567, 5.524, 0.0], [0.0, 0.0, 46.138]], "sites_fractional": [["Ga", 0.997, 0.496, 0.6104], ["Ga", 0.1602, 0.8234, 0.6066], ["Ga", 0.0061, 0.0058, 0.607], ["Ga", 0.1632, 0.3335, 0.6066], ["Ga", 0.3348, 0.6631, 0.6067], ["Ga", 0.3283, 0.1602, 0.6085], ["Ga", 0.4939, 0.488, 0.6057], ["Ga", 0.6627, 0.8304, 0.6071], ["Ga", 0.4927, 0.9971, 0.6083], ["Ga", 0.6681, 0.3323, 0.6069], ["Ga", 0.8317, 0.6719, 0.6107], ["Ga", 0.8288, 0.1596, 0.6092], ["N", 0.164, 0.6557, 0.594], ["N", 0.327, 0.9935, 0.5936], ["N", 0.1687, 0.1708, 0.5929], ["N", 0.3324, 0.4963, 0.5931], ["N", 0.498, 0.8331, 0.5938], ["N", 0.4994, 0.3251, 0.5932], ["N", 0.661, 0.6616, 0.5944], ["N", 0.8324, 0.9972, 0.5947], ["N", 0.6644, 0.1624, 0.5948], ["N", 0.8352, 0.5048, 0.5962], ["N", 0.9956, 0.8336, 0.5942], ["N", 0.9924, 0.3284, 0.5948], ["Ga", 0.166, 0.6646, 0.5519], ["Ga", 0.3328, 0.9995, 0.5518], ["Ga", 0.1675, 0.1674, 0.5513], ["Ga", 0.3332, 0.4996, 0.5512], ["Ga", 0.4997, 0.8337, 0.5517], ["Ga", 0.4996, 0.3316, 0.5514], ["Ga", 0.6665, 0.6662, 0.552], ["Ga", 0.8335, 0.0001, 0.5521], ["Ga", 0.6663, 0.1656, 0.5522], ["Ga", 0.8345, 0.5018, 0.5527], ["Ga", 0.9988, 0.8332, 0.552], ["Ga", 0.9986, 0.3329, 0.5522], ["N", 0.0, 0.5, 0.538], ["N", 0.1667, 0.8333, 0.538], ["N", 0.0, 0.0, 0.538], ["N", 0.1667, 0.3333, 0.538], ["N", 0.3333, 0.6667, 0.538], ["N", 0.3333, 0.1667, 0.538], ["N", 0.5, 0.5, 0.538], ["N", 0.6667, 0.8333, 0.538], ["N", 0.5, 0.0, 0.538], ["N", 0.6667, 0.3333, 0.538], ["N", 0.8333, 0.6667, 0.538], ["N", 0.8333, 0.1667, 0.538], ["Ga", 0.0, 0.5, 0.4955], ["Ga", 0.1667, 0.8333, 0.4955], ["Ga", 0.0, 0.0, 0.4955], ["Ga", 0.1667, 0.3333, 0.4955], ["Ga", 0.3333, 0.6667, 0.4955], ["Ga", 0.3333, 0.1667, 0.4955], ["Ga", 0.5, 0.5, 0.4955], ["Ga", 0.6667, 0.8333, 0.4955], ["Ga", 0.5, 0.0, 0.4955], ["Ga", 0.6667, 0.3333, 0.4955], ["Ga", 0.8333, 0.6667, 0.4955], ["Ga", 0.8333, 0.1667, 0.4955], ["N", 0.1667, 0.6667, 0.4817], ["N", 0.3333, 1.0, 0.4817], ["N", 0.1667, 0.1667, 0.4817], ["N", 0.3333, 0.5, 0.4817], ["N", 0.5, 0.8333, 0.4817], ["N", 0.5, 0.3333, 0.4817], ["N", 0.6667, 0.6667, 0.4817], ["N", 0.8333, 1.0, 0.4817], ["N", 0.6667, 0.1667, 0.4817], ["N", 0.8333, 0.5, 0.4817], ["N", 0.0, 0.8333, 0.4817], ["N", 1.0, 0.3333, 0.4817], ["Ga", 0.1667, 0.6667, 0.4393], ["Ga", 0.3333, 1.0, 0.4393], ["Ga", 0.1667, 0.1667, 0.4393], ["Ga", 0.3333, 0.5, 0.4393], ["Ga", 0.5, 0.8333, 0.4393], ["Ga", 0.5, 0.3333, 0.4393], ["Ga", 0.6667, 0.6667, 0.4393], ["Ga", 0.8333, 1.0, 0.4393], ["Ga", 0.6667, 0.1667, 0.4393], ["Ga", 0.8333, 0.5, 0.4393], ["Ga", 0.0, 0.8333, 0.4393], ["Ga", 1.0, 0.3333, 0.4393], ["N", 0.0, 0.5, 0.4254], ["N", 0.1667, 0.8333, 0.4254], ["N", 0.0, 0.0, 0.4254], ["N", 0.1667, 0.3333, 0.4254], ["N", 0.3333, 0.6667, 0.4254], ["N", 0.3333, 0.1667, 0.4254], ["N", 0.5, 0.5, 0.4254], ["N", 0.6667, 0.8333, 0.4254], ["N", 0.5, 0.0, 0.4254], ["N", 0.6667, 0.3333, 0.4254], ["N", 0.8333, 0.6667, 0.4254], ["N", 0.8333, 0.1667, 0.4254], ["Ga", 0.0, 0.5, 0.383], ["Ga", 0.1667, 0.8333, 0.383], ["Ga", 0.0, 0.0, 0.383], ["Ga", 0.1667, 0.3333, 0.383], ["Ga", 0.3333, 0.6667, 0.383], ["Ga", 0.3333, 0.1667, 0.383], ["Ga", 0.5, 0.5, 0.383], ["Ga", 0.6667, 0.8333, 0.383], ["Ga", 0.5, 0.0, 0.383], ["Ga", 0.6667, 0.3333, 0.383], ["Ga", 0.8333, 0.6667, 0.383], ["Ga", 0.8333, 0.1667, 0.383], ["N", 0.1667, 0.6667, 0.3691], ["N", 0.3333, 1.0, 0.3691], ["N", 0.1667, 0.1667, 0.3691], ["N", 0.3333, 0.5, 0.3691], ["N", 0.5, 0.8333, 0.3691], ["N", 0.5, 0.3333, 0.3691], ["N", 0.6667, 0.6667, 0.3691], ["N", 0.8333, 1.0, 0.3691], ["N", 0.6667, 0.1667, 0.3691], ["N", 0.8333, 0.5, 0.3691], ["N", 0.0, 0.8333, 0.3691], ["N", 1.0, 0.3333, 0.3691], ["H", 0.3333, 1.0, 0.347], ["H", 0.1667, 0.1667, 0.347], ["H", 0.3333, 0.5, 0.347], ["H", 0.5, 0.8333, 0.347], ["H", 0.6667, 0.6667, 0.347], ["H", 0.6667, 0.1667, 0.347], ["H", 0.8333, 0.5, 0.347], ["H", 0.0, 0.8333, 0.347], ["H", 1.0, 0.3333, 0.347], ["Ga", 0.0068, 0.5067, 0.9981], ["Ga", 0.1694, 0.8378, 0.0004], ["Ga", 0.0053, 0.0049, 0.0002], ["Ga", 0.1751, 0.3382, 0.9983], ["Ga", 0.3335, 0.6688, 0.0018], ["Ga", 0.3376, 0.1704, 0.0013], ["Ga", 0.5054, 0.5037, 0.9983], ["Ga", 0.6662, 0.8356, 0.003], ["Ga", 0.4985, 0.0018, 1.0], ["Ga", 0.6718, 0.3428, 0.9971], ["Ga", 0.8411, 0.6768, 0.9977], ["Ga", 0.8362, 0.1692, 0.0067], ["N", 0.1681, 0.6693, 0.0147], ["N", 0.3367, 0.0041, 0.015], ["N", 0.1703, 0.1723, 0.0139], ["N", 0.3392, 0.5036, 0.0139], ["N", 0.5003, 0.8374, 0.0149], ["N", 0.5058, 0.338, 0.0137], ["N", 0.6705, 0.6698, 0.0137], ["N", 0.8353, 0.0028, 0.0153], ["N", 0.6686, 0.1719, 0.0124], ["N", 0.8401, 0.5063, 0.0125], ["N", 0.0034, 0.8395, 0.0147], ["N", 0.0054, 0.3377, 0.0125], ["Ga", 0.1665, 0.6672, 0.0563], ["Ga", 0.333, 0.0001, 0.0565], ["Ga", 0.1672, 0.1675, 0.056], ["Ga", 0.335, 0.5003, 0.0559], ["Ga", 0.4994, 0.8338, 0.0567], ["Ga", 0.5011, 0.3345, 0.0557], ["Ga", 0.6672, 0.6656, 0.0558], ["Ga", 0.834, 0.999, 0.0574], ["Ga", 0.6647, 0.1677, 0.0561], ["Ga", 0.8345, 0.5015, 0.0549], ["Ga", 0.9999, 0.8334, 0.0561], ["Ga", 0.0032, 0.3365, 0.0562], ["N", 0.0, 0.5, 0.0702], ["N", 0.1667, 0.8333, 0.0702], ["N", 0.0, 0.0, 0.0702], ["N", 0.1667, 0.3333, 0.0702], ["N", 0.3333, 0.6667, 0.0702], ["N", 0.3333, 0.1667, 0.0702], ["N", 0.5, 0.5, 0.0702], ["N", 0.6667, 0.8333, 0.0702], ["N", 0.5, 0.0, 0.0702], ["N", 0.6667, 0.3333, 0.0702], ["N", 0.8333, 0.6667, 0.0702], ["N", 0.8333, 0.1667, 0.0702], ["Ga", 0.0, 0.5, 0.1126], ["Ga", 0.1667, 0.8333, 0.1126], ["Ga", 0.0, 0.0, 0.1126], ["Ga", 0.1667, 0.3333, 0.1126], ["Ga", 0.3333, 0.6667, 0.1126], ["Ga", 0.3333, 0.1667, 0.1126], ["Ga", 0.5, 0.5, 0.1126], ["Ga", 0.6667, 0.8333, 0.1126], ["Ga", 0.5, 0.0, 0.1126], ["Ga", 0.6667, 0.3333, 0.1126], ["Ga", 0.8333, 0.6667, 0.1126], ["Ga", 0.8333, 0.1667, 0.1126], ["N", 0.1667, 0.6667, 0.1265], ["N", 0.3333, 1.0, 0.1265], ["N", 0.1667, 0.1667, 0.1265], ["N", 0.3333, 0.5, 0.1265], ["N", 0.5, 0.8333, 0.1265], ["N", 0.5, 0.3333, 0.1265], ["N", 0.6667, 0.6667, 0.1265], ["N", 0.8333, 1.0, 0.1265], ["N", 0.6667, 0.1667, 0.1265], ["N", 0.8333, 0.5, 0.1265], ["N", 0.0, 0.8333, 0.1265], ["N", 1.0, 0.3333, 0.1265], ["Ga", 0.1667, 0.6667, 0.1689], ["Ga", 0.3333, 1.0, 0.1689], ["Ga", 0.1667, 0.1667, 0.1689], ["Ga", 0.3333, 0.5, 0.1689], ["Ga", 0.5, 0.8333, 0.1689], ["Ga", 0.5, 0.3333, 0.1689], ["Ga", 0.6667, 0.6667, 0.1689], ["Ga", 0.8333, 1.0, 0.1689], ["Ga", 0.6667, 0.1667, 0.1689], ["Ga", 0.8333, 0.5, 0.1689], ["Ga", 0.0, 0.8333, 0.1689], ["Ga", 1.0, 0.3333, 0.1689], ["N", 0.0, 0.5, 0.1827], ["N", 0.1667, 0.8333, 0.1827], ["N", 0.0, 0.0, 0.1827], ["N", 0.1667, 0.3333, 0.1827], ["N", 0.3333, 0.6667, 0.1827], ["N", 0.3333, 0.1667, 0.1827], ["N", 0.5, 0.5, 0.1827], ["N", 0.6667, 0.8333, 0.1827], ["N", 0.5, 0.0, 0.1827], ["N", 0.6667, 0.3333, 0.1827], ["N", 0.8333, 0.6667, 0.1827], ["N", 0.8333, 0.1667, 0.1827], ["Ga", 0.0, 0.5, 0.2252], ["Ga", 0.1667, 0.8333, 0.2252], ["Ga", 0.0, 0.0, 0.2252], ["Ga", 0.1667, 0.3333, 0.2252], ["Ga", 0.3333, 0.6667, 0.2252], ["Ga", 0.3333, 0.1667, 0.2252], ["Ga", 0.5, 0.5, 0.2252], ["Ga", 0.6667, 0.8333, 0.2252], ["Ga", 0.5, 0.0, 0.2252], ["Ga", 0.6667, 0.3333, 0.2252], ["Ga", 0.8333, 0.6667, 0.2252], ["Ga", 0.8333, 0.1667, 0.2252], ["N", 0.1667, 0.6667, 0.239], ["N", 0.3333, 1.0, 0.239], ["N", 0.1667, 0.1667, 0.239], ["N", 0.3333, 0.5, 0.239], ["N", 0.5, 0.8333, 0.239], ["N", 0.5, 0.3333, 0.239], ["N", 0.6667, 0.6667, 0.239], ["N", 0.8333, 1.0, 0.239], ["N", 0.6667, 0.1667, 0.239], ["N", 0.8333, 0.5, 0.239], ["N", 0.0, 0.8333, 0.239], ["N", 1.0, 0.3333, 0.239], ["H", 0.3333, 1.0, 0.2611], ["H", 0.1667, 0.1667, 0.2611], ["H", 0.3333, 0.5, 0.2611], ["H", 0.5, 0.8333, 0.2611], ["H", 0.6667, 0.6667, 0.2611], ["H", 0.6667, 0.1667, 0.2611], ["H", 0.8333, 0.5, 0.2611], ["H", 0.0, 0.8333, 0.2611], ["H", 1.0, 0.3333, 0.2611], ["O", 0.5432, 0.4507, 0.9], ["O", 0.0914, 0.6983, 0.8536], ["O", 0.9224, 0.3516, 0.7832], ["Zr", 0.6424, 0.4748, 0.7449], ["Y", 0.5643, 0.6512, 0.8805], ["Zr", 0.7573, 0.042, 0.879], ["O", 0.8563, 0.8469, 0.7966], ["O", 0.5231, 0.5669, 0.8306], ["Zr", 0.629, 0.1232, 0.7356], ["O", 0.1778, 0.8762, 0.7276], ["N", 0.0793, 0.5318, 0.7118], ["O", 0.1643, 0.5327, 0.8188], ["Zr", 0.6004, 0.8039, 0.7397], ["Y", 0.5175, 0.1954, 0.8739], ["N", 0.8815, 0.572, 0.8146], ["O", 0.8588, 0.5441, 0.9064], ["O", 0.6785, 0.3274, 0.6475], ["Zr", 0.0996, 0.3485, 0.7986], ["O", 0.5762, 0.7955, 0.7869], ["O", 0.1478, 0.6268, 0.9059], ["O", 0.6355, 0.0928, 0.8077], ["O", 0.3215, 0.4756, 0.7873], ["O", 0.0952, 0.6196, 0.7656], ["N", 0.936, 0.0228, 0.8977], ["Zr", 0.3917, 0.659, 0.8141], ["O", 0.0301, 0.0524, 0.6462], ["O", 0.0422, 0.5243, 0.9581], ["Y", 0.3519, 0.324, 0.9298], ["Y", 0.8596, 0.9384, 0.6748], ["Zr", 0.9476, 0.1243, 0.7419], ["O", 0.4862, 0.4492, 0.6459], ["O", 0.734, 0.0282, 0.7556], ["O", 0.811, 0.8832, 0.7247], ["Zr", 0.208, 0.515, 0.9314], ["O", 0.3452, 0.1479, 0.9046], ["O", 0.7999, 0.6797, 0.8559], ["Zr", 0.7429, 0.6514, 0.813], ["Zr", 0.4886, 0.8381, 0.6716], ["Zr", 0.8117, 0.2895, 0.6738], ["N", 0.8545, 0.6049, 0.7387], ["O", 0.3285, 0.7941, 0.8044], ["O", 0.9785, 0.0154, 0.9618], ["Zr", 0.8806, 0.5455, 0.863], ["Zr", 0.2217, 0.7153, 0.7316], ["Y", 0.2115, 0.92, 0.6754], ["O", 0.7401, 0.3561, 0.8544], ["O", 0.37, 0.9747, 0.8548], ["O", 0.3745, 0.6747, 0.7423], ["O", 0.0596, 0.0066, 0.8477], ["O", 0.6069, 0.1981, 0.6959], ["N", 0.3163, 0.1507, 0.649], ["O", 0.7722, 0.7325, 0.9058], ["O", 0.3804, 0.8867, 0.9105], ["Zr", 0.1841, 0.2183, 0.6725], ["Zr", 0.4981, 0.2724, 0.6726], ["O", 0.4793, 0.9868, 0.96], ["O", 0.2676, 0.4248, 0.6977], ["Zr", 0.8253, 0.8798, 0.9381], ["O", 0.5607, 0.7178, 0.6956], ["O", 0.1942, 0.3504, 0.9005], ["O", 0.0154, 0.1327, 0.7002], ["O", 0.1227, 0.7758, 0.6439], ["Zr", 0.029, 0.6831, 0.9352], ["Zr", 0.9272, 0.4557, 0.7449], ["O", 0.3172, 0.182, 0.7012], ["Zr", 0.9543, 0.8626, 0.8799], ["Zr", 0.4232, 0.3595, 0.8045], ["Zr", 0.0664, 0.0153, 0.8041], ["Zr", 0.1793, 0.5289, 0.6739], ["O", 0.6482, 0.8742, 0.9073], ["O", 0.3998, 0.7065, 0.8566], ["O", 0.4068, 0.6292, 0.9139], ["O", 0.1853, 0.2738, 0.8286], ["O", 0.593, 0.4546, 0.6977], ["O", 0.491, 0.2445, 0.8268], ["Zr", 0.4911, 0.8254, 0.9367], ["Zr", 0.0879, 0.2003, 0.8708], ["O", 0.3389, 0.1653, 0.9617], ["O", 0.6606, 0.8531, 0.9631], ["O", 0.4717, 0.9797, 0.6483], ["O", 0.9957, 0.8617, 0.6906], ["O", 0.9846, 0.4538, 0.6517], ["Zr", 0.3343, 0.4669, 0.7405], ["O", 0.2018, 0.3651, 0.959], ["O", 0.9494, 0.1205, 0.7929], ["O", 0.707, 0.9105, 0.8443], ["O", 0.6489, 0.1237, 0.8907], ["O", 0.8135, 0.1455, 0.6509], ["O", 0.5579, 0.9352, 0.712], ["O", 0.4081, 0.3382, 0.7525], ["O", 0.0547, 0.018, 0.7536], ["Zr", 0.0942, 0.6794, 0.8082], ["O", 0.1664, 0.3566, 0.6466], ["O", 0.4506, 0.0573, 0.7571], ["O", 0.7016, 0.3226, 0.7522], ["O", 0.5193, 0.4957, 0.9585], ["O", 0.9281, 0.2102, 0.8579], ["Y", 0.2861, 0.1051, 0.7456], ["O", 0.095, 0.851, 0.9044], ["Zr", 0.6152, 0.6067, 0.6703], ["Zr", 0.6925, 0.5198, 0.9341], ["Y", 0.3914, 0.0171, 0.8082], ["O", 0.2763, 0.146, 0.7925], ["O", 0.3523, 0.6557, 0.6469], ["Zr", 0.7312, 0.9832, 0.8036], ["O", 0.1368, 0.8773, 0.7984], ["O", 0.6865, 0.3689, 0.9579], ["O", 0.6525, 0.8327, 0.6475], ["O", 0.289, 0.7589, 0.6886], ["O", 0.7953, 0.6932, 0.6497], ["O", 0.1211, 0.3129, 0.7531], ["O", 0.5609, 0.605, 0.7442], ["Y", 0.7234, 0.3341, 0.8067], ["Zr", 0.3147, 0.0007, 0.937], ["N", 0.1664, 0.8429, 0.9603], ["Zr", 0.2838, 0.7848, 0.874], ["Zr", 0.9612, 0.8188, 0.7318], ["O", 0.3361, 0.6726, 0.962], ["N", 0.8485, 0.6981, 0.9567], ["O", 0.8504, 0.249, 0.7174], ["N", 0.6235, 0.4669, 0.7896]]}, "definitions": "The barrier for holes is the channel's valence edge less the insulator's, and that for electrons is the insulator's conduction edge less the channel's. By our own rule, the glass's valence edge passes over one filled level for every 20 anions, which in oxides usually puts it 0.2 to 0.7 eV under the highest, and with nitrogen can put it further. Its conduction edge passes over up to as many empty levels that are spread over fewer than ten atoms.", "run_times": ["r²SCAN and HSE06 on the channel's crystal (4 atoms): 11 s on 16 vCPUs (Intel Xeon).", "melt, quench and vibrations of the glass with PET-MAD, 6 runs (98 atoms): 2,125 to 4,148 s each on 4 vCPUs (AMD EPYC).", "r²SCAN relaxation of the glass in the DFT code, 6 runs (98 atoms): 139 to 574 s each on 16 vCPUs (Intel Xeon).", "levels of the glass in the DFT code, once with HSE06 and twice with dielectric-dependent PBE0, 6 runs (98 atoms): 274 to 1,052 s each on 16 vCPUs (Intel Xeon).", "melt and quench of the insulator on the channel with PET-MAD, 10 runs (289 atoms): 1,428 to 4,522 s each on 16 vCPUs (AMD EPYC).", "r²SCAN relaxation of the stack in the DFT code, 10 runs (379 atoms): 509 to 1,255 s each on 16 vCPUs (Intel Xeon)."]}